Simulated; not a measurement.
{"case": "Se in place of Si at the interface of SiO₂ on Si(110), graded model", "method": "The results below are calculated by density functional theory, and not measured. Each follows the name of its functional. The learned potential PET-MAD relaxed 292 starting structures. From its lowest, undistorted sites and displacements of the best, r²SCAN in our DFT code (PAW, 500 eV, Gaussian smearing of 0.1 eV) relaxed 41 to 0.02 eV/Å on a shifted 3×3 k-mesh, and gave the listed sites' values on 6×5. The slab has a dipole correction. Its two ends are held, at the distance that PET-MAD's relaxation or else the clean cell gave, unless r²SCAN's stress across it was over 0.3 GPa and so reset that. HSE06, also in our DFT code, ran on the whole cell at r²SCAN's structures. Its value is its difference from r²SCAN on 3×3, added to r²SCAN's. Taking that on 2×2 instead moves the energies and shifts that are given by up to 0.01 eV. For the lower density, each region's lowest site, and any undistorted rival of a distorted one, were relaxed again by r²SCAN in a wider cell, with spin where they had it and values on 3×3. So were other listed sites of the main sites' sort, lowest first, for as long as the small cell put one over 0.1 eV under the wider cell's lowest so far, but for any that our test marks as bonding across the cell. The meshes leave a change of under about 0.03 eV between the densities unresolved. A site has spin only where a moment is given. Nothing has spin–orbit coupling.", "check_against_measurements": "This method failed its check against measurements: at Si/SiO₂, r²SCAN missed six segregation energies from silicon's interior by 0.46 eV (root mean square), binding all five donors and acceptors 0.4 to 0.5 eV too weakly, and HSE06 did no better. Four energies that involve the oxide's interior put the dopant 2.5 to 4.6 eV too high there, and five potential steps missed measured changes in the band offset, mostly at unknown densities of dopant, by 1.06 eV, against 0.64 eV for guessing no change. No measurement tested the offsets themselves, which site is lowest, or any interface but SiO₂ on Si and on SiC.", "numerical_checks": "In 13 cases at insulators, r²SCAN single points in VASP came within 0.06 eV of our DFT code's for one segregation energy each and any shift, and a finer k-mesh moved those by up to 0.03 eV. A longer search found no lower site for that energy, but for a form of Se in Si that only a dense sheet can take.", "limits": "This is one ordered interface at 0 K, with one dopant atom in each cell. It has no steps, dislocations, vacancies, clusters or second phases, which can dominate a real sample, and nothing tests whether so much of the dopant would dissolve.", "interface": "Calculated figures here are r²SCAN's, unless another method is named. The slab has 30 Å of Si(110), at r²SCAN's lattice constant (a = 5.444 Å), under 16 Å of SiO₂. The oxide is one small network of SiO₄ tetrahedra, of about 2.3 g/cm³ on average, which stands in for the glass but repeats with the cell. The middle of its widest cage is about 2.9 Å from the nearest atom. No bond dangles, and hydrogen closes both outer faces. The cell has six Si atoms that bond both to O and to the semiconductor, with which they are counted. They lie over 1.9 Å of height, and of them four have one O neighbour and two have three O neighbours. Three O atoms each bridge two of them. It is from 176 networks that were annealed by switching bonds under a model of springs. Of the denser ones with this bonding, the learned potential PET-MAD picked and annealed four of low energy, and r²SCAN's energies chose among those. A real interface has many local structures, and this is only one. It was relaxed in r²SCAN with its top free, and its outer atoms at both ends are held from then on. Two dozen coolings of 3 ps with PET-MAD, which began at 700 to 1900 K, all returned to it.", "definitions": "The segregation energy is that of the cell with Se on the lowest site found at the interface, less that with it on the lowest found in one side's interior, both in place of Si. It is negative where the dopant prefers the interface, which reaches from about 4.1 Å under the boundary to 3.4 Å over it. The boundary is the height at which Si, below, meets SiO₂. The energies in sites count from that lowest site at the interface. Every cell is neutral and has one dopant, so in an interior too the dopants form a sheet. Its carriers can pass to the other side, 1 to 2 nm away, so that reference isn't a bulk crystal's at a set Fermi level. The shift, or potential step, is the rise that the dopant gives to the bands of SiO₂ against those of Si, from the electrostatic potential at each side's deep atoms. Se was also tried in place of O or as an interstitial, with DFT only where the potential put that near the lowest. Sites that replace different atoms are compared at the chemical potentials that the crystals Si and SiO₂ set, which is the oxygen-poor limit, with silica or germania in the quartz form.", "warnings": ["Some of these results are doubtful; see the notes after them."], "dopant_density_in_1e14_per_cm2": 1.59, "segregation_energy_eV": {"from the interior of Si": {"r2SCAN": null, "HSE06": null}, "from the interior of SiO₂": {"r2SCAN": null, "HSE06": null}}, "potential_step_eV": {"r2SCAN": null, "HSE06": null}, "lowest_site_at_the_interface": {"relaxed_in": "r2SCAN", "place": "the first atomic layer of Si", "sort": "in place of Si", "height_over_the_boundary_A": -1.5, "neighbours": "2 Si at 2.32 to 2.37 Å", "replaces_atom": 108, "moved_off_that_site_A": 0.5, "an_atom_beside_it_bonds_to_one_beside_its_copy_in_the_next_cell": true, "largest_move_of_another_atom_A": 1.2}, "partition_energy_eV": {"inside SiO₂ less inside Si": {"r2SCAN": null, "HSE06": null}}, "at_a_lower_density_in_r2SCAN": {"dopant_density_in_1e14_per_cm2": 0.8, "segregation_energy_eV": {"from the interior of Si": -0.8, "from the interior of SiO₂": null}, "potential_step_eV": 0.13, "neighbours_at_the_interface": "2 Si at 2.31 to 2.32 Å"}, "over_all_sorts_of_site_in_r2SCAN": {"lowest_sort": {"at the interface": "in place of O", "inside Si": "in place of Si"}, "segregation_energy_eV": {"from the interior of Si": -2.88}, "potential_step_eV": 0.01}, "sites": [{"relaxed_in": "r2SCAN", "place": "the interior of Si", "sort": "in place of Si", "height_over_the_boundary_A": -14.7, "neighbours": "4 Si at 2.53 to 2.56 Å", "replaces_atom": 43, "counts_as_the_interface": false, "energy_eV": {"r2SCAN": 1.12, "HSE06": 1.31}}, {"relaxed_in": "r2SCAN", "place": "the fifth atomic layer of Si", "sort": "in place of Si", "height_over_the_boundary_A": -9.0, "neighbours": "4 Si at 2.51 to 2.56 Å", "replaces_atom": 26, "counts_as_the_interface": false, "energy_eV": {"r2SCAN": 1.16}, "raises_the_upper_ends_levels_against_the_lowers_by_eV": {"r2SCAN": -0.2}}, {"relaxed_in": "r2SCAN", "place": "the first atomic layer of Si", "sort": "in place of Si", "height_over_the_boundary_A": -2.0, "neighbours": "3 Si at 2.36 to 2.47 Å", "replaces_atom": 107, "moved_off_that_site_A": 1.0, "largest_move_of_another_atom_A": 1.0, "counts_as_the_interface": true, "energy_eV": {"r2SCAN": 0.64}, "potential_step_eV": {"r2SCAN": -0.35}}, {"relaxed_in": "r2SCAN", "place": "the first atomic layer of Si", "sort": "in place of Si", "height_over_the_boundary_A": -1.6, "neighbours": "3 Si at 2.41 to 2.43 Å", "replaces_atom": 107, "moved_off_that_site_A": 0.6, "largest_move_of_another_atom_A": 1.1, "counts_as_the_interface": true, "energy_eV": {"r2SCAN": 0.63}, "potential_step_eV": {"r2SCAN": -0.12}}, {"relaxed_in": "r2SCAN", "place": "the first atomic layer of Si", "sort": "in place of Si", "height_over_the_boundary_A": -1.5, "neighbours": "2 Si at 2.32 to 2.37 Å", "replaces_atom": 108, "moved_off_that_site_A": 0.5, "an_atom_beside_it_bonds_to_one_beside_its_copy_in_the_next_cell": true, "largest_move_of_another_atom_A": 1.2, "counts_as_the_interface": true, "energy_eV": {"r2SCAN": 0.0, "HSE06": 0.0}, "potential_step_eV": {"r2SCAN": null, "HSE06": null}}, {"relaxed_in": "r2SCAN", "place": "the second atomic layer of Si", "sort": "in place of Si", "height_over_the_boundary_A": -0.9, "neighbours": "4 Si at 2.45 to 2.75 Å", "replaces_atom": 113, "counts_as_the_interface": true, "energy_eV": {"r2SCAN": 0.85}, "potential_step_eV": {"r2SCAN": -0.21}}, {"relaxed_in": "r2SCAN", "place": "the interface", "sort": "in place of Si", "height_over_the_boundary_A": 0.0, "neighbours": "2 Si at 2.31 Å", "replaces_atom": 112, "moved_off_that_site_A": 1.6, "counts_as_the_interface": true, "energy_eV": {"r2SCAN": 0.26}, "potential_step_eV": {"r2SCAN": 0.29}}, {"relaxed_in": "r2SCAN", "place": "the interface", "sort": "in place of O", "height_over_the_boundary_A": 0.6, "neighbours": "2 Si at 2.27 to 2.29 Å", "replaces_atom": 159, "moved_off_that_site_A": 0.8, "counts_as_the_interface": true, "energy_eV": {"r2SCAN": -1.76, "HSE06": -1.67}, "potential_step_eV": {"r2SCAN": 0.01, "HSE06": 0.01}}, {"relaxed_in": "r2SCAN", "place": "the interior of SiO₂", "sort": "in place of Si", "height_over_the_boundary_A": 7.4, "neighbours": "4 O at 1.74 to 1.88 Å", "replaces_atom": 103, "largest_move_of_another_atom_A": 1.1, "counts_as_the_interface": false, "energy_eV": {"r2SCAN": 8.0}, "raises_the_upper_ends_levels_against_the_lowers_by_eV": {"r2SCAN": -0.19}}, {"relaxed_in": "r2SCAN", "place": "the interior of SiO₂", "sort": "in place of Si", "height_over_the_boundary_A": 7.9, "neighbours": "4 O at 1.73 to 1.94 Å", "replaces_atom": 119, "largest_move_of_another_atom_A": 0.9, "counts_as_the_interface": false, "energy_eV": {"r2SCAN": 7.98, "HSE06": 7.98}}, {"relaxed_in": "r2SCAN", "place": "the interior of SiO₂", "sort": "in place of O", "height_over_the_boundary_A": 8.2, "neighbours": "2 Si at 2.24 to 2.25 Å", "replaces_atom": 155, "moved_off_that_site_A": 0.9, "counts_as_the_interface": false, "energy_eV": {"r2SCAN": -0.95}}], "change_in_an_electrons_potential_energy": {"about": "In r²SCAN, with the dopant on that lowest site: the median over the other atoms in slices of 4 Å, against the deep atoms of Si.", "height_over_the_boundary_A": [-29, -25, -21, -18, -14, -10, -6, -2, 2, 6, 10, 14], "eV": [0.0, 0.0, 0.0, 0.0, 0.0, 0.0, 0.0, 0.03, 0.06, 0.04, 0.03, 0.03]}, "why_null": ["For r²SCAN's segregation energy from Si, HSE06's segregation energy from Si, r²SCAN's shift, HSE06's shift and a shift in sites: a site's form may exist only in a dense sheet, and no wider cell bore it out.", "For r²SCAN's segregation energy from SiO₂, HSE06's segregation energy from SiO₂, r²SCAN's partition energy, HSE06's partition energy and the lower density's energy from SiO₂: such values for the interior of SiO₂ missed measurements by 2.5 eV or more, so the calculated energies in the oxide are given only in sites."], "structures": {"about": "Cartesian positions in Å, both relaxed in r²SCAN. The doped one has the lowest site at the interface, and began from PET-MAD's relaxed structure. Atoms count from 1.", "cell": [[6.668, 0.0, 0.0], [0.0, 9.4299, 0.0], [0.0, 0.0, 60.9979]], "boundary_z": 37.82, "held_atoms": [91, 92, 93, 94, 95, 96, 97, 98, 99, 100, 101, 102, 118, 120, 124, 126, 127, 128, 129, 130, 133, 145, 156, 165], "clean": ["Si 0.567 1.468 48.106", "Si 3.583 3.421 53.250", "Si 2.363 8.650 47.657", "Si 4.360 9.141 45.310", "Si 5.279 6.269 39.639", "Si 2.171 5.567 36.552", "Si 3.274 2.391 34.633", "Si 5.557 3.110 34.696", "Si 3.353 0.015 34.574", "Si 1.094 6.248 34.591", "Si 5.528 5.514 34.767", "Si 1.155 8.598 34.629", "Si 2.209 3.135 32.686", "Si 4.441 6.265 32.781", "Si 4.466 8.627 32.688", "Si 2.220 5.480 32.687", "Si 0.011 0.001 32.736", "Si 6.649 2.363 32.731", "Si 5.549 5.493 30.831", "Si 5.548 3.136 30.798", "Si 1.115 8.644 30.801", "Si 1.103 6.286 30.785", "Si 3.342 9.411 30.773", "Si 3.331 2.338 30.779", "Si 4.442 6.275 28.891", "Si 4.449 8.631 28.855", "Si 0.001 9.424 28.873", "Si 2.218 3.134 28.862", "Si 2.218 5.494 28.866", "Si 6.663 2.351 28.872", "Si 3.331 2.349 26.940", "Si 5.553 3.135 26.946", "Si 3.334 9.421 26.936", "Si 1.108 6.279 26.943", "Si 5.553 5.492 26.959", "Si 1.111 8.637 26.946", "Si 2.220 3.136 25.016", "Si 4.443 6.279 25.029", "Si 4.444 8.636 25.014", "Si 2.220 5.494 25.019", "Si 6.666 9.423 25.021", "Si 6.665 2.350 25.020", "Si 5.554 5.494 23.101", "Si 5.554 3.136 23.095", "Si 1.110 8.638 23.095", "Si 1.109 6.280 23.094", "Si 3.332 9.423 23.091", "Si 3.332 2.350 23.093", "Si 4.443 6.280 21.173", "Si 4.444 8.638 21.168", "Si 6.666 9.424 21.170", "Si 2.221 3.137 21.169", "Si 2.220 5.495 21.170", "Si 6.666 2.352 21.170", "Si 3.332 2.352 19.244", "Si 5.555 3.138 19.245", "Si 3.332 9.424 19.244", "Si 1.109 6.282 19.245", "Si 5.555 5.495 19.247", "Si 1.110 8.639 19.245", "Si 2.221 3.139 17.319", "Si 4.444 6.282 17.321", "Si 4.444 8.639 17.319", "Si 2.221 5.496 17.320", "Si 6.666 9.426 17.320", "Si 6.666 2.353 17.320", "Si 5.555 5.497 15.396", "Si 5.555 3.140 15.395", "Si 1.110 8.640 15.395", "Si 1.110 6.283 15.395", "Si 3.333 9.426 15.395", "Si 3.333 2.354 15.395", "Si 4.444 6.284 13.471", "Si 4.444 8.641 13.470", "Si 6.667 9.427 13.471", "Si 2.222 3.140 13.470", "Si 2.222 5.498 13.471", "Si 6.667 2.355 13.471", "Si 3.334 2.355 11.547", "Si 5.555 3.142 11.547", "Si 3.333 9.428 11.547", "Si 1.110 6.285 11.547", "Si 5.556 5.499 11.547", "Si 1.111 8.642 11.547", "Si 2.221 3.143 9.626", "Si 4.444 6.286 9.626", "Si 4.446 8.642 9.626", "Si 2.223 5.499 9.626", "Si 6.666 9.430 9.626", "Si 0.001 2.356 9.626", "Si 5.557 5.501 7.713", "Si 5.557 3.143 7.713", "Si 1.111 8.644 7.713", "Si 1.111 6.287 7.713", "Si 3.334 0.000 7.713", "Si 3.334 2.357 7.713", "H 4.857 5.996 6.500", "H 6.257 2.648 6.500", "H 0.411 9.139 6.500", "H 1.811 5.792 6.500", "H 4.034 8.935 6.500", "H 2.634 2.852 6.500", "Si 6.418 1.852 45.154", "Si 0.259 4.402 48.715", "Si 2.346 7.737 43.420", "Si 0.923 7.784 38.429", "Si 4.346 6.399 36.691", "Si 4.501 8.812 36.525", "Si 3.590 4.908 43.981", "Si 5.688 4.008 41.790", "Si 1.596 2.778 43.025", "Si 2.206 3.159 36.647", "Si 0.143 9.240 36.651", "Si 5.937 0.711 50.585", "Si 6.625 2.201 36.651", "Si 3.734 1.757 40.960", "Si 3.093 8.274 40.574", "Si 1.174 1.818 52.686", "Si 0.315 7.496 45.558", "Si 0.372 7.428 51.647", "Si 2.491 6.385 49.655", "Si 5.752 4.823 45.959", "Si 5.042 5.104 50.980", "Si 3.822 0.589 52.675", "Si 3.871 2.070 37.960", "H 0.418 1.732 53.941", "H 3.541 4.177 54.505", "H 4.339 8.832 53.365", "H 0.593 7.793 53.045", "O 2.201 0.548 52.576", "O 5.015 1.116 44.850", "O 0.981 3.002 48.362", "O 2.069 3.185 52.666", "O 5.935 1.126 49.021", "O 5.844 4.786 47.569", "O 6.095 4.271 50.087", "O 3.858 0.455 37.638", "O 2.616 3.622 43.957", "O 5.730 4.968 40.485", "O 2.706 6.184 43.600", "O 0.297 1.226 46.535", "O 1.432 5.500 48.815", "O 6.576 8.674 50.731", "O 1.759 0.462 48.503", "O 5.826 6.357 51.617", "O 5.037 2.548 41.501", "O 6.431 7.404 39.507", "O 0.169 1.768 51.427", "O 3.801 5.553 50.061", "O 0.154 5.900 45.423", "O 2.452 1.995 41.908", "O 3.427 9.274 46.617", "O 2.141 8.436 39.276", "O 6.182 3.418 45.329", "O 4.240 5.125 45.458", "O 4.500 4.187 52.180", "O 5.511 8.101 45.724", "O 1.756 6.862 51.020", "O 5.438 2.569 37.777", "O 0.974 8.060 44.201", "O 3.535 8.634 44.030", "O 4.030 6.973 40.387", "O 2.147 8.062 41.863", "O 1.219 7.853 46.839", "O 4.214 1.937 53.514", "O 4.800 4.745 42.921", "O 0.532 3.767 42.305", "O 4.002 0.166 40.816", "O 3.408 2.334 39.487", "O 2.989 7.616 48.728", "O 1.357 6.344 37.779", "O 4.891 5.794 38.137", "O 4.431 0.701 51.171", "O 0.819 1.691 43.951"], "doped": ["Si 0.596 1.479 48.117", "Si 3.583 3.422 53.251", "Si 2.413 8.672 47.691", "Si 4.419 9.166 45.370", "Si 5.290 6.288 39.561", "Si 2.089 5.667 36.427", "Si 3.141 2.382 34.606", "Si 5.432 3.042 34.572", "Si 3.360 -0.028 34.508", "Si 1.025 6.347 34.504", "Si 5.531 5.405 34.658", "Si 1.144 8.689 34.666", "Si 2.137 3.130 32.631", "Si 4.412 6.262 32.728", "Si 4.489 8.633 32.630", "Si 2.182 5.496 32.645", "Si 0.029 0.016 32.709", "Si 6.583 2.350 32.633", "Si 5.517 5.500 30.771", "Si 5.493 3.145 30.718", "Si 1.113 8.635 30.770", "Si 1.078 6.278 30.727", "Si 3.337 9.415 30.724", "Si 3.279 2.345 30.722", "Si 4.416 6.282 28.831", "Si 4.434 8.637 28.799", "Si -0.010 9.423 28.836", "Si 2.181 3.135 28.798", "Si 2.191 5.494 28.806", "Si 6.627 2.351 28.807", "Si 3.302 2.351 26.879", "Si 5.525 3.136 26.881", "Si 3.317 9.424 26.880", "Si 1.085 6.282 26.884", "Si 5.530 5.494 26.901", "Si 1.093 8.640 26.900", "Si 2.197 3.139 24.955", "Si 4.423 6.280 24.969", "Si 4.427 8.638 24.957", "Si 2.199 5.497 24.960", "Si 6.650 9.425 24.969", "Si 6.642 2.352 24.958", "Si 5.536 5.496 23.041", "Si 5.535 3.138 23.032", "Si 1.093 8.640 23.040", "Si 1.091 6.283 23.034", "Si 3.316 9.425 23.033", "Si 3.312 2.353 23.032", "Si 4.428 6.282 21.113", "Si 4.428 8.640 21.109", "Si 6.652 9.426 21.112", "Si 2.205 3.139 21.107", "Si 2.205 5.497 21.109", "Si 6.649 2.354 21.108", "Si 3.318 2.354 19.183", "Si 5.542 3.140 19.182", "Si 3.320 9.426 19.183", "Si 1.097 6.283 19.183", "Si 5.541 5.497 19.186", "Si 1.096 8.641 19.186", "Si 2.210 3.140 17.257", "Si 4.433 6.283 17.259", "Si 4.433 8.641 17.258", "Si 2.210 5.498 17.258", "Si 6.656 9.427 17.259", "Si 6.655 2.355 17.258", "Si 5.546 5.498 15.333", "Si 5.547 3.141 15.331", "Si 1.101 8.642 15.333", "Si 1.102 6.284 15.332", "Si 3.325 9.427 15.332", "Si 3.324 2.355 15.332", "Si 4.438 6.285 13.407", "Si 4.438 8.642 13.407", "Si 6.661 9.428 13.407", "Si 2.216 3.141 13.406", "Si 2.215 5.499 13.407", "Si 6.660 2.356 13.407", "Si 3.329 2.356 11.483", "Si 5.551 3.142 11.482", "Si 3.329 9.429 11.482", "Si 1.106 6.285 11.482", "Si 5.552 5.499 11.483", "Si 1.107 8.642 11.483", "Si 2.219 3.143 9.560", "Si 4.442 6.286 9.560", "Si 4.444 8.642 9.561", "Si 2.221 5.499 9.561", "Si 6.664 9.429 9.560", "Si -0.001 2.356 9.561", "Si 5.557 5.501 7.646", "Si 5.557 3.143 7.646", "Si 1.111 8.644 7.646", "Si 1.111 6.287 7.646", "Si 3.334 0.000 7.646", "Si 3.334 2.357 7.646", "H 4.857 5.996 6.434", "H 6.257 2.648 6.434", "H 0.411 9.139 6.434", "H 1.811 5.792 6.434", "H 4.034 8.935 6.434", "H 2.634 2.852 6.434", "Si 6.479 1.861 45.155", "Si 0.262 4.413 48.708", "Si 2.413 7.756 43.454", "Si 0.970 7.808 38.423", "Si 4.348 6.237 36.520", "Se 4.685 8.518 36.267", "Si 3.634 4.894 43.906", "Si 5.702 3.997 41.663", "Si 1.609 2.754 42.974", "Si 1.879 3.354 36.498", "Si 0.979 9.613 36.883", "Si 5.942 0.711 50.582", "Si 6.310 2.141 36.572", "Si 3.689 1.762 40.840", "Si 3.174 8.254 40.596", "Si 1.174 1.818 52.686", "Si 0.373 7.513 45.576", "Si 0.372 7.428 51.647", "Si 2.492 6.387 49.664", "Si 5.799 4.823 45.934", "Si 5.041 5.104 50.979", "Si 3.822 0.589 52.675", "Si 3.296 2.134 37.826", "H 0.418 1.732 53.941", "H 3.541 4.177 54.505", "H 4.339 8.833 53.365", "H 0.593 7.793 53.045", "O 2.201 0.548 52.576", "O 5.059 1.142 44.886", "O 0.999 3.015 48.377", "O 2.069 3.185 52.666", "O 5.952 1.129 49.017", "O 5.852 4.777 47.548", "O 6.093 4.280 50.077", "O 2.485 0.763 37.379", "O 2.617 3.641 43.880", "O 5.797 4.975 40.367", "O 2.772 6.198 43.573", "O 0.364 1.241 46.538", "O 1.424 5.525 48.809", "O 6.580 8.674 50.728", "O 1.783 0.473 48.532", "O 5.826 6.357 51.617", "O 5.009 2.585 41.277", "O 6.403 7.451 39.411", "O 0.170 1.769 51.426", "O 3.793 5.539 50.063", "O 0.197 5.920 45.437", "O 2.492 1.935 41.907", "O 3.503 9.310 46.688", "O 2.198 8.305 39.331", "O 6.281 3.434 45.309", "O 4.300 5.088 45.380", "O 4.500 4.187 52.180", "O 5.580 8.133 45.773", "O 1.758 6.856 51.031", "O 4.933 2.168 37.532", "O 1.022 8.061 44.208", "O 3.585 8.634 44.111", "O 4.105 6.945 40.440", "O 2.253 8.129 41.907", "O 1.302 7.869 46.838", "O 4.214 1.937 53.514", "O 4.818 4.710 42.816", "O 0.528 3.692 42.208", "O 4.048 0.187 40.690", "O 3.154 2.329 39.427", "O 3.015 7.629 48.764", "O 1.323 6.388 37.701", "O 4.841 5.856 38.052", "O 4.435 0.701 51.170", "O 0.852 1.679 43.932"]}, "notes_on_the_results": {"warnings": ["At the interface r²SCAN puts Se 1.76 eV lower in place of O, so the main values aren't those of its lowest site.", "At the interface, the listed site with Se in place of Si and an r²SCAN energy of +0.26 eV is lower in energy than the main one in the wider cell, and the lower density's values take it. In r²SCAN the main site lies 1.2 eV higher there than in the small cell, so its low energy may be only the dense sheet's.", "On one or more of the main sites, an atom beside Se bonds to one beside its copy in the next cell. A lone dopant may not be able to take that form, so any values at the lower density are the better guide."]}, "run_times": ["r²SCAN relaxation in our DFT code, 59 runs (174 to 348 atoms): 93 to 1,318 s each on 16 vCPUs (AMD EPYC, Intel Xeon).", "search of the dopant's sites with the learned potential PET-MAD (174 atoms): 589 s on 16 vCPUs (AMD EPYC).", "r²SCAN single point in our DFT code, 33 runs (2 to 348 atoms): 4 to 493 s each on 16 vCPUs (AMD EPYC, Intel Xeon).", "HSE06 single point in our DFT code, 5 runs (174 atoms): 123 to 194 s each on 32 vCPUs (AMD EPYC).", "HSE06 single point in our DFT code, 7 runs (2 to 174 atoms): 7 to 171 s each on 16 vCPUs (AMD EPYC).", "r²SCAN band edges of a bulk crystal in our DFT code, 2 runs (2 atoms): 4 to 5 s each on 16 vCPUs (AMD EPYC).", "HSE06 band edges of a bulk crystal in our DFT code (2 atoms): 6 s on 16 vCPUs (AMD EPYC)."]}